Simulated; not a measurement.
{"series": "The ions of Sc(NH2)X2, in the gas", "what_changes": "the ligand X", "about": "These values are gathered from the members' own records, and the series may have further members that aren't given here. A pair of members is compared in the methods that have both. The methods disagree on it if two put it in opposite orders, each by more than any stated margin, and it's otherwise too close to tell if one is within that margin. Signs are counted likewise. A percentage is null where the mean size is within the margin. Agreement between methods doesn't show that they're right.", "quantities": [{"quantity": "the vertical ionisation energy, in eV", "methods_and_checks": ["Single points in PySCF, in a triple-zeta basis with diffuse functions (quadruple zeta for CCSD(T)), on ωB97X-D3(BJ) structures, with a shared spin–orbit shift and, unless the value is vertical, zero-point energy. A member may never have been made. The check that follows covers only the members that are marked as within it. On 24 measured vertical ionisation energies of transition metals' compounds (d⁰ and d¹⁰ halides and oxides, metallocenes and two carbonyls), ωB97M-V is off by a mean of 0.22 eV (2.3%), which passes the limit of 5% that was set beforehand, as do its trends."], "members": [{"member": "ScH2(NH2) (X = H)", "ωB97M-V": 9.61, "PBE0-D3(BJ)": 9.28, "r²SCAN-D4": 9.09, "B2GP-PLYP-D3(BJ)": 9.47, "CCSD(T)": 9.64}, {"member": "ScEt2(NH2) (X = Et)", "note": "ScEt2(NH2) has 2 further Sc–C contacts at a bonding distance (2.56 Å) and 2 further Sc–H contacts at a bonding distance (2.25 Å).", "ωB97M-V": 8.05, "PBE0-D3(BJ)": 7.71, "r²SCAN-D4": 7.53, "B2GP-PLYP-D3(BJ)": 7.88, "CCSD(T)": 8.03}, {"member": "ScBr2(NH2) (X = Br)", "ωB97M-V": 10.24, "PBE0-D3(BJ)": 9.96, "r²SCAN-D4": 9.72, "B2GP-PLYP-D3(BJ)": 10.16, "CCSD(T)": 10.24}, {"member": "Sc(NH2)(NEtMe)2 (X = NEtMe, ethylmethylamido)", "ωB97M-V": 7.6, "PBE0-D3(BJ)": 7.19, "r²SCAN-D4": 6.93, "B2GP-PLYP-D3(BJ)": 7.6}, {"member": "Sc(NH2)(OEt)2 (X = OEt, ethoxo)", "ωB97M-V": 8.9, "PBE0-D3(BJ)": 8.63, "r²SCAN-D4": 8.29, "B2GP-PLYP-D3(BJ)": 8.81, "CCSD(T)": 8.9}, {"member": "Sc(NH2)(OiPr)2 (X = OiPr, isopropoxo)", "ωB97M-V": 8.86, "PBE0-D3(BJ)": 8.58, "r²SCAN-D4": 8.25, "B2GP-PLYP-D3(BJ)": 8.76}], "agreement": {"margin": 0.05, "all methods": {"on_each_member's_sign": {"agree": 6, "disagree": 0}, "on_each_pair's_order": {"agree": 14, "disagree": 0, "too_close_to_tell": 1}}, "PBE0-D3(BJ) against ωB97M-V": {"on_each_member's_sign": {"agree": 6, "disagree": 0}, "on_each_pair's_order": {"agree": 14, "disagree": 0, "too_close_to_tell": 1}, "mean_difference": -0.318, "mean_absolute_difference_as_percent_of_the_mean_size": 3.6, "mean_absolute_difference_in_changes_between_members_as_percent_of_their_mean_size": 5.2}, "r²SCAN-D4 against ωB97M-V": {"on_each_member's_sign": {"agree": 6, "disagree": 0}, "on_each_pair's_order": {"agree": 14, "disagree": 0, "too_close_to_tell": 1}, "mean_difference": -0.575, "mean_absolute_difference_as_percent_of_the_mean_size": 6.5, "mean_absolute_difference_in_changes_between_members_as_percent_of_their_mean_size": 6.2}, "B2GP-PLYP-D3(BJ) against ωB97M-V": {"on_each_member's_sign": {"agree": 6, "disagree": 0}, "on_each_pair's_order": {"agree": 14, "disagree": 0, "too_close_to_tell": 1}, "mean_difference": -0.0967, "mean_absolute_difference_as_percent_of_the_mean_size": 1.1, "mean_absolute_difference_in_changes_between_members_as_percent_of_their_mean_size": 5.8}, "CCSD(T) against ωB97M-V": {"on_each_member's_sign": {"agree": 4, "disagree": 0}, "on_each_pair's_order": {"agree": 6, "disagree": 0}, "mean_difference": 0.0025, "mean_absolute_difference_as_percent_of_the_mean_size": 0.1, "mean_absolute_difference_in_changes_between_members_as_percent_of_their_mean_size": 2.1}}}, {"quantity": "the adiabatic ionisation energy, in eV", "methods_and_checks": ["Single points in PySCF, in a triple-zeta basis with diffuse functions (quadruple zeta for CCSD(T)), on ωB97X-D3(BJ) structures, with a shared spin–orbit shift and, unless the value is vertical, zero-point energy. A member may never have been made. Each ion has the lowest form that any start reached. Other isomers weren't searched for, and may lie lower. The check that follows covers only the members that are marked as within it. On 23 measured adiabatic ionisation energies of transition metals' compounds (small oxides, carbonyls, Cp compounds and three monofluorides), ωB97M-V is off by a mean of 0.22 eV (2.9%), which passes the limit of 5% that was set beforehand, as do its trends."], "members": [{"member": "ScH2(NH2) (X = H)", "note": "ScH2(NH2)⁺ has 1 new N–H contact at a bonding distance (1.02 Å). So this value isn't comparable with an intact ion's.", "ωB97M-V": 6.87, "PBE0-D3(BJ)": 6.8, "r²SCAN-D4": 6.91, "B2GP-PLYP-D3(BJ)": 6.96, "CCSD(T)": 7.13}, {"member": "ScEt2(NH2) (X = Et)", "note": "ScEt2(NH2) has 2 further Sc–C contacts at a bonding distance (2.56 Å) and 2 further Sc–H contacts at a bonding distance (2.25 Å).", "ωB97M-V": 7.28, "PBE0-D3(BJ)": 7.11, "r²SCAN-D4": 6.99, "B2GP-PLYP-D3(BJ)": 7.2, "CCSD(T)": 7.32}, {"member": "ScBr2(NH2) (X = Br)", "ωB97M-V": 9.43, "PBE0-D3(BJ)": 9.22, "r²SCAN-D4": 9.09, "B2GP-PLYP-D3(BJ)": 9.38, "CCSD(T)": 9.46}, {"member": "Sc(NH2)(NEtMe)2 (X = NEtMe, ethylmethylamido)", "note": "Sc(NH2)(NEtMe)2⁺ has 2 new Sc–C contacts at a bonding distance (2.55, 2.76 Å). So this value isn't comparable with an intact ion's.", "ωB97M-V": 6.86, "PBE0-D3(BJ)": 6.68, "r²SCAN-D4": 6.55, "B2GP-PLYP-D3(BJ)": 6.84}, {"member": "Sc(NH2)(OEt)2 (X = OEt, ethoxo)", "ωB97M-V": 8.22, "PBE0-D3(BJ)": 8.08, "r²SCAN-D4": 7.98, "B2GP-PLYP-D3(BJ)": 8.15, "CCSD(T)": 8.23}, {"member": "Sc(NH2)(OiPr)2 (X = OiPr, isopropoxo)", "ωB97M-V": 8.16, "PBE0-D3(BJ)": 8.02, "r²SCAN-D4": 7.91, "B2GP-PLYP-D3(BJ)": 8.09}], "agreement": {"margin": 0.05, "all methods": {"on_each_member's_sign": {"agree": 6, "disagree": 0}, "on_each_pair's_order": {"agree": 14, "disagree": 0, "too_close_to_tell": 1}}, "PBE0-D3(BJ) against ωB97M-V": {"on_each_member's_sign": {"agree": 6, "disagree": 0}, "on_each_pair's_order": {"agree": 14, "disagree": 0, "too_close_to_tell": 1}, "mean_difference": -0.152, "mean_absolute_difference_as_percent_of_the_mean_size": 1.9, "mean_absolute_difference_in_changes_between_members_as_percent_of_their_mean_size": 4.8}, "r²SCAN-D4 against ωB97M-V": {"on_each_member's_sign": {"agree": 6, "disagree": 0}, "on_each_pair's_order": {"agree": 14, "disagree": 0, "too_close_to_tell": 1}, "mean_difference": -0.232, "mean_absolute_difference_as_percent_of_the_mean_size": 3.1, "mean_absolute_difference_in_changes_between_members_as_percent_of_their_mean_size": 12.1}, "B2GP-PLYP-D3(BJ) against ωB97M-V": {"on_each_member's_sign": {"agree": 6, "disagree": 0}, "on_each_pair's_order": {"agree": 14, "disagree": 0, "too_close_to_tell": 1}, "mean_difference": -0.0333, "mean_absolute_difference_as_percent_of_the_mean_size": 0.8, "mean_absolute_difference_in_changes_between_members_as_percent_of_their_mean_size": 5.7}, "CCSD(T) against ωB97M-V": {"on_each_member's_sign": {"agree": 4, "disagree": 0}, "on_each_pair's_order": {"agree": 6, "disagree": 0}, "mean_difference": 0.085, "mean_absolute_difference_as_percent_of_the_mean_size": 1.1, "mean_absolute_difference_in_changes_between_members_as_percent_of_their_mean_size": 8.8}}}, {"quantity": "the adiabatic electron affinity, in eV", "methods_and_checks": ["Single points in PySCF, in a triple-zeta basis with diffuse functions (quadruple zeta for CCSD(T)), on ωB97X-D3(BJ) structures, with a shared spin–orbit shift and, unless the value is vertical, zero-point energy. A member may never have been made. Each ion has the lowest form that any start reached. Other isomers weren't searched for, and may lie lower. The check that follows covers only the members that are marked as within it. On 36 measured adiabatic electron affinities of transition metals' compounds (mostly oxides and carbonyls, with only two halides), ωB97M-V is off by a mean of 0.20 eV (9.8%), which passes the limit of 12% that was set beforehand, as do its trends."], "members": [{"member": "ScH2(NH2) (X = H)", "ωB97M-V": 0.46, "PBE0-D3(BJ)": 0.57, "r²SCAN-D4": 0.65, "B2GP-PLYP-D3(BJ)": 0.48, "CCSD(T)": 0.5}, {"member": "ScEt2(NH2) (X = Et)", "note": "ScEt2(NH2) has 2 further Sc–C contacts at a bonding distance (2.56 Å) and 2 further Sc–H contacts at a bonding distance (2.25 Å). ScEt2(NH2)⁻ has 2 stretched or broken Sc–H bonds (3.29, 3.39 Å). So this value isn't comparable with an intact ion's.", "ωB97M-V": 0.18, "PBE0-D3(BJ)": 0.32, "r²SCAN-D4": 0.29, "B2GP-PLYP-D3(BJ)": 0.29, "CCSD(T)": 0.36}, {"member": "ScBr2(NH2) (X = Br)", "ωB97M-V": 1.3, "PBE0-D3(BJ)": 1.26, "r²SCAN-D4": 1.26, "B2GP-PLYP-D3(BJ)": 1.17, "CCSD(T)": 1.2}, {"member": "Sc(NH2)(NEtMe)2 (X = NEtMe, ethylmethylamido)", "ωB97M-V": 0.1, "PBE0-D3(BJ)": 0.25, "r²SCAN-D4": 0.32, "B2GP-PLYP-D3(BJ)": 0.17}, {"member": "Sc(NH2)(OEt)2 (X = OEt, ethoxo)", "ωB97M-V": 0.12, "PBE0-D3(BJ)": 0.28, "r²SCAN-D4": 0.33, "B2GP-PLYP-D3(BJ)": 0.19, "CCSD(T)": 0.26}, {"member": "Sc(NH2)(OiPr)2 (X = OiPr, isopropoxo)", "ωB97M-V": 0.15, "PBE0-D3(BJ)": 0.3, "r²SCAN-D4": 0.36, "B2GP-PLYP-D3(BJ)": 0.21}], "agreement": {"margin": 0.05, "all methods": {"on_each_member's_sign": {"agree": 6, "disagree": 0}, "on_each_pair's_order": {"agree": 9, "disagree": 1, "too_close_to_tell": 5}}, "PBE0-D3(BJ) against ωB97M-V": {"on_each_member's_sign": {"agree": 6, "disagree": 0}, "on_each_pair's_order": {"agree": 10, "disagree": 0, "too_close_to_tell": 5}, "mean_difference": 0.112, "mean_absolute_difference_as_percent_of_the_mean_size": 32.5, "mean_absolute_difference_in_changes_between_members_as_percent_of_their_mean_size": 16.0}, "r²SCAN-D4 against ωB97M-V": {"on_each_member's_sign": {"agree": 6, "disagree": 0}, "on_each_pair's_order": {"agree": 9, "disagree": 0, "too_close_to_tell": 6}, "mean_difference": 0.15, "mean_absolute_difference_as_percent_of_the_mean_size": 42.4, "mean_absolute_difference_in_changes_between_members_as_percent_of_their_mean_size": 23.0}, "B2GP-PLYP-D3(BJ) against ωB97M-V": {"on_each_member's_sign": {"agree": 6, "disagree": 0}, "on_each_pair's_order": {"agree": 11, "disagree": 0, "too_close_to_tell": 4}, "mean_difference": 0.0333, "mean_absolute_difference_as_percent_of_the_mean_size": 19.9, "mean_absolute_difference_in_changes_between_members_as_percent_of_their_mean_size": 19.3}, "CCSD(T) against ωB97M-V": {"on_each_member's_sign": {"agree": 4, "disagree": 0}, "on_each_pair's_order": {"agree": 6, "disagree": 0}, "mean_difference": 0.065, "mean_absolute_difference_as_percent_of_the_mean_size": 22.3, "mean_absolute_difference_in_changes_between_members_as_percent_of_their_mean_size": 24.6}}}, {"quantity": "the peak of the total cross section for ionisation by electrons, in Å²", "methods_and_checks": ["The binary-encounter-Bethe (BEB) model, on PySCF's Hartree–Fock orbitals with its threshold moved to DFT's ionisation energy, or on G₀W₀'s levels from ωB97X-D3(BJ). Both have core potentials beyond Ne. On 1 measured peak cross section of a transition metal's compound, BEB on Hartree–Fock's levels is off by 0.30 Å² (2.0%), but that is too few to judge."], "members": [{"member": "ScH2(NH2) (X = H)", "BEB on Hartree–Fock's levels": 7.5, "BEB on G₀W₀'s levels": 8.08}, {"member": "ScEt2(NH2) (X = Et)", "note": "ScEt2(NH2) has 2 further Sc–C contacts at a bonding distance (2.56 Å) and 2 further Sc–H contacts at a bonding distance (2.25 Å).", "BEB on Hartree–Fock's levels": 17.9, "BEB on G₀W₀'s levels": 20.2}, {"member": "ScBr2(NH2) (X = Br)", "BEB on Hartree–Fock's levels": 13.8, "BEB on G₀W₀'s levels": 15.2}, {"member": "Sc(NH2)(NEtMe)2 (X = NEtMe, ethylmethylamido)", "BEB on Hartree–Fock's levels": 27.1, "BEB on G₀W₀'s levels": 30.9}, {"member": "Sc(NH2)(OEt)2 (X = OEt, ethoxo)", "BEB on Hartree–Fock's levels": 19.7, "BEB on G₀W₀'s levels": 22.6}, {"member": "Sc(NH2)(OiPr)2 (X = OiPr, isopropoxo)", "BEB on Hartree–Fock's levels": 24.6, "BEB on G₀W₀'s levels": 28.3}], "agreement": {"BEB on G₀W₀'s levels against BEB on Hartree–Fock's levels": {"on_each_member's_sign": {"agree": 6, "disagree": 0}, "on_each_pair's_order": {"agree": 15, "disagree": 0}, "mean_difference": 2.45, "mean_absolute_difference_as_percent_of_the_mean_size": 13.3, "mean_absolute_difference_in_changes_between_members_as_percent_of_their_mean_size": 17.9}}}, {"quantity": "the mean static electronic polarisability, in Å³", "methods_and_checks": ["ωB97M-V without its VV10 term, in PySCF, with all electrons in x2c-TZVPPall and diffuse functions. The polarisability is the electronic part alone, from the dipole in small static fields. The check that follows covers only the members that are marked as within it. On 16 measured polarisabilities (of hydrides, halides, three metallocenes and OsO4), ωB97M-V is off by a mean of 0.31 Å³ (3.6%), which passes the limit of 6% that was set beforehand, as do its trends."], "members": [{"member": "ScH2(NH2) (X = H)", "ωB97M-V": 7.96}, {"member": "ScEt2(NH2) (X = Et)", "note": "ScEt2(NH2) has 2 further Sc–C contacts at a bonding distance (2.56 Å) and 2 further Sc–H contacts at a bonding distance (2.25 Å).", "ωB97M-V": 14.7}, {"member": "ScBr2(NH2) (X = Br)", "ωB97M-V": 13.1}, {"member": "Sc(NH2)(NEtMe)2 (X = NEtMe, ethylmethylamido)", "ωB97M-V": 21.3}, {"member": "Sc(NH2)(OEt)2 (X = OEt, ethoxo)", "ωB97M-V": 15.8}, {"member": "Sc(NH2)(OiPr)2 (X = OiPr, isopropoxo)", "ωB97M-V": 19.4}]}]}